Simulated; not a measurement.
{"formula": "Ti5FeNi4", "space_group": "P4/mmm", "property": "relaxed structure and formation energy", "method": {"name": "r²SCAN", "program": "dft", "known_error": "On magnetic metals in our tests, it missed measured formation enthalpies by 0.08 eV per atom and volumes by 2% on average. Its competing phases and elements may have used any of our builds. Put on one zero, their energies agreed within 0.13 meV per atom in nine of ten, but about one magnetic run in fifty ended in another state."}, "notes": ["A learned potential took the relaxation's first steps, and DFT finished it. No distortion of lower symmetry was looked for, except any that an order of spins or orbitals brings, so the crystal may be unstable against one.", "The hull is built from a list of measured and predicted phases of these elements, in the same method. Most of those were relaxed by a learned potential and then loosely by DFT, which in a few left the potential's cell as it was.", "In our tests the cohesive energies of 22 transition metals missed by 0.4 eV per atom on average, and a compound carries its elements' errors in proportion.", "The states at the Fermi level are averaged over about 0.1 eV.", "A label such as Ti1 counts that element's sites, in the structure's order.", "The formation energy is relative to ω-Ti (lower in r²SCAN than its usual form), ferromagnetic bcc Fe and ferromagnetic fcc Ni.", "Our list of phases has no other structure of this formula, so none was compared.", "r²SCAN puts the magnetic metals Cr, Fe and Co too low in energy beside many of their compounds, so one that has been made can seem unstable, most of all where that element is among its competing phases. In our tests, the formation energies of CoSb, Co₂P, Zr₂Co, HfCo₂, FeGe, FeSi and Cr₃Si lay about 0.1 to 0.2 eV per atom above measured ones, but those of Pt's alloys with Cr or Fe (CrPt₃, FePt, FePt₃ and Fe₃Pt) lay about as far below.", "r²SCAN can give a metal moments that are too large, or that the real one lacks, and can choose the wrong order."], "caution": "Some of these results are doubtful; see the notes after them.", "structure": {"cell": {"a": 2.926, "c": 15.609}, "sites": [["Ti", "1a", 0, 0, 0], ["Ti", "2g", 0, 0, 0.2023], ["Ti", "2g", 0, 0, 0.4048], ["Fe", "1d", 0.5, 0.5, 0.5], ["Ni", "2h", 0.5, 0.5, 0.0904], ["Ni", "2h", 0.5, 0.5, 0.3123]], "relaxed_in": "r²SCAN", "before_relaxation": {"source": "a calculated one from the Alexandria database", "space_group": "P4/mmm", "cell": {"a": 2.98, "c": 15.194}, "sites": [["Ti", "1a", 0, 0, 0], ["Ti", "2g", 0, 0, 0.2015], ["Ti", "2g", 0, 0, 0.4033], ["Fe", "1d", 0.5, 0.5, 0.5], ["Ni", "2h", 0.5, 0.5, 0.0998], ["Ni", "2h", 0.5, 0.5, 0.3042]]}}, "values": {"formation_energy_eV_per_atom": -0.317, "energy_above_hull_meV_per_atom": 49, "cohesive_energy_eV_per_atom": 4.99, "band_gap_eV": 0.0, "states_at_fermi_level_per_eV_per_atom": 0.8, "unenhanced_sommerfeld_coefficient_mJ_per_K2_per_mol_of_atoms": 1.88, "density_g_per_cm3": 6.59, "volume_Å3_per_atom": 13.36, "magnetic_order": "antiferromagnetic", "kind_of_order_is_decided_in_this_method": false, "net_moment_μB_per_formula_unit": 0.0, "dimensions_of_bonding": 3, "is_polar": false, "nearest_neighbours_Å": {"Ti–Ni": 2.5, "Ti–Fe": 2.55}, "neighbours": {"Ti1": "8 Ni at 2.50 Å and 6 Ti (4 at 2.93 and 2 at 3.16 Å)", "Ti2": "8 Ni (4 at 2.69 and 4 at 2.71 Å) and 6 Ti (4 at 2.93 and 2 at 3.16 Å)", "Ti3": "4 Ni at 2.52 Å, 4 Fe at 2.55 Å and 6 Ti (4 at 2.93, 1 at 2.97 and 1 at 3.16 Å)", "Fe": "8 Ti at 2.55 Å, 4 Fe at 2.93 Å and 2 Ni at 2.93 Å", "Ni1": "8 Ti (4 at 2.50 and 4 at 2.71 Å) and 5 Ni (1 at 2.82 and 4 at 2.93 Å)", "Ni2": "8 Ti (4 at 2.52 and 4 at 2.69 Å), 4 Ni at 2.93 Å and 1 Fe at 2.93 Å"}, "lowest_mixture_of_other_formulas": [{"formula": "TiNi", "space_group": "Cmcm", "share_of_atoms": 0.8, "formation_energy_eV_per_atom": -0.4, "structure_is_from": "the Materials Project"}, {"formula": "TiFe", "space_group": "Pm-3m", "share_of_atoms": 0.2, "formation_energy_eV_per_atom": -0.228, "structure_is_from": "the Materials Project"}], "energy_above_that_mixture_meV_per_atom": 49}, "notes_on_the_results": {"notes": ["The magnetic order is undecided, since the lowest states are too close to rank with confidence."]}, "run_times": {"relaxation_and_ground_state": ["The learned potential PET-OMat, first guess at the structure, which DFT may not use (10 atoms): 8 s on 4 vCPUs (Intel Xeon).", "r²SCAN single point, 3 runs (10 atoms, spin-polarised): from 12 s (64 k-points) to 2.9 min (392 k-points, light settings) on 4 vCPUs, summing to 4.4 min.", "r²SCAN single point, 5 runs (spin-polarised, light settings): from 26 s (10 atoms, 324 k-points) to 2.7 min (20 atoms, 200 k-points) on 16 vCPUs, summing to 6.9 min.", "r²SCAN relaxation, 7 runs (spin-polarised): from 23 s (10 atoms, 324 k-points, 6 steps) to 37 s (20 atoms, 162 k-points, 5 steps) on 16 vCPUs, summing to 3.1 min.", "r²SCAN single point, 13 runs (10 atoms): from 14 s (507 k-points, light settings) to 1.8 min (507 k-points, spin-polarised, light settings) on 4 vCPUs, summing to 7.3 min.", "r²SCAN single point, 7 runs (spin-polarised): from 16 s (20 atoms, 196 k-points, light settings) to 2.6 min (40 atoms, 128 k-points, light settings) on 16 vCPUs (AMD EPYC), summing to 6.1 min.", "r²SCAN single point with band energies (20 atoms, 338 k-points, bands at 126 k-points, spin-polarised): 63 s on 16 vCPUs (AMD EPYC).", "Together these used 5.4 vCPU-hours."]}}